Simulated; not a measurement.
{"formula": "MoNiB", "space_group": "Pnma", "property": "orbital make-up of the electronic states", "method": {"name": "r²SCAN, with Löwdin's projections of the states", "program": "our DFT code", "known_error": "In our tests on 61 crystals, our DFT code and VASP agreed within 0.05 eV on a centre and 1 point on a share nine times in ten, but another choice of orbitals often changes a share by 10 to 60% of itself, and typically moves a centre by 0.1 eV, or by 0.3 for an early metal's d and 0.7 for a metal's p."}, "notes": ["Our DFT code projects the states on free atoms' orbitals, made orthogonal by Löwdin's method, and our own script averages over energy, so counts and shares are approximate.", "A shell's centre is the mean energy of the middle 80% of its filled states, over all its element's atoms, and its marks are the means around their 10% and 90% points. Its count includes its share of the bonds, so a formally empty shell has one too.", "Energies are from the Fermi level, and states are counted down to −12 eV, or −17 for Mo 4d and B 2p. A shell may have gaps between its marks, so its centre is a mean and needn't be a level. Weight in a distant band can pull a mark far out, and the centre too.", "Densities of states are of both spins, and are converged to about 5%, except beside narrow peaks and in dips. Those at the Fermi level are averaged over about 0.1 eV, so beside a steep edge they take in its tail.", "The rest of the states lies in shells that aren't named, such as most elements' outer s, or in no orbital, as between the atoms. Most metals' empty p shells aren't projected on, so their neighbours' counts and shares take in part of that weight."], "structure": {"cell": {"a": 5.714, "b": 3.246, "c": 6.601}, "sites": [["Mo", "4c", 0.0286, 0.25, 0.169], ["Ni", "4c", 0.1453, 0.25, 0.5572], ["B", "4c", 0.2721, 0.25, 0.871]], "relaxed_in": "r²SCAN", "starting_structure": "a calculated one from the Alexandria database"}, "values": {"filled_shells": {"Mo 4d": {"electrons_per_atom": 5.2, "centre_eV": -3.52, "lower_mark_eV": -7.2, "upper_mark_eV": -0.9}, "Ni 3d": {"electrons_per_atom": 8.7, "centre_eV": -2.94, "lower_mark_eV": -5.1, "upper_mark_eV": -1.1}, "B 2p": {"electrons_per_atom": 2.7, "centre_eV": -4.47, "lower_mark_eV": -6.8, "upper_mark_eV": -1.7}}, "states_at_the_fermi_level_per_eV_per_atom": 0.59, "mean_states_per_eV_per_atom_in_ranges_from_the_fermi_level": {"−1.5 to 0 eV": 0.59, "−0.3 to 0 eV": 0.47, "0 to 0.3 eV": 0.76, "0 to 1.5 eV": 0.59}, "shares_at_the_fermi_level_percent": {"Mo 4d": 44, "Ni 3d": 43, "B 2p": 10, "the rest": 3}, "states_at_the_fermi_level_per_eV_per_atom_of_its_element": {"Mo 4d": 0.78, "Ni 3d": 0.76, "B 2p": 0.18}}, "ground_state": {"method": "r²SCAN", "program": "our DFT code", "energy_above_hull_meV_per_atom": 15, "magnetic_order": "none"}, "notes_on_the_results": {"notes": ["Within 1.5 eV of the Fermi level the density of states, per eV and atom and averaged over about 0.1 eV, is highest (1.05) at −1.45 eV. Within 1.5 eV of the Fermi level it is lowest (0.31) at −0.75 eV."]}, "run_times": {"this_property": ["Our DFT code, r²SCAN single point with density of states (12 atoms, 396 k-points, 2,400-point k-mesh for the density of states): 31 s on 16 vCPUs (AMD EPYC)."]}}